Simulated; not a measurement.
{"formula": "BaAl2O4", "space_group": "P2_12_12_1", "property": "spin–orbit splittings at the band edges", "method": {"name": "r²SCAN with spin–orbit coupling", "program": "dft", "known_error": "In our tests on 11 semiconductors with no atom heavier than tellurium, r²SCAN's split-off energies were typically 5% under the measured ones (in Carrier and Wei, arXiv:cond-mat/0403409), while its gaps are usually too narrow, and its spin splittings have had only one test against measurement (Sakano et al., arXiv:1205.3005)."}, "notes": ["The bands, and so the gap, were made self-consistent with spin–orbit coupling, with no atom moved.", "Coordinates of k are in the reciprocal axes of the conventional cell.", "The remaining notes are on the crystal's structure and ground state.", "The gap in r²SCAN is typically 20 to 30% too narrow, by our tests."], "structure": {"cell": {"a": 5.226, "b": 8.827, "c": 9.04}, "sites": [["Ba", "4a", 0.0042, 0.004, 0.2523], ["Al", "4a", 0.0122, 0.3086, 0.9183], ["Al", "4a", 0.0154, 0.6993, 0.9166], ["O", "4a", 0.0705, 0.5038, 0.9209], ["O", "4a", 0.1416, 0.7634, 0.7482], ["O", "4a", 0.1826, 0.7734, 0.069], ["O", "4a", 0.1855, 0.775, 0.429]], "relaxed_in": "r²SCAN", "starting_structure": "a guess, made by putting other elements into another crystal's structure, and relaxing or resizing it with learned potentials"}, "values": {"r²SCAN_gap_without_the_coupling_eV": 4.69, "r²SCAN_gap_with_the_coupling_eV": 4.69, "valence_top_at": "near k = (0.38, 0, 0)", "conduction_bottom_at": "Γ", "valence_spin_splitting_meV": 0, "conduction_spin_splitting_meV": 0, "conduction_spin_splitting_coefficient_α_eV_Å": "under 0.05"}, "measured": ["Measured on BaAl2O4 (P63): band gap 5.8 eV (approximate)."], "ground_state": {"method": "r²SCAN", "program": "dft", "energy_above_hull_meV_per_atom": 0, "magnetic_order": "none"}, "notes_on_the_results": {"notes": ["Without the coupling, neither edge is a threefold level that lies clear of the other bands, so no split-off energy is given.", "Spins at the valence edge: the band's two branches lie within 1 meV of each other. The edge lies 0.150 Å⁻¹ from the zone-boundary point k = (0.5, 0, 0), where time reversal makes them meet, and 17 meV higher than the band there. That is more than the splitting, so the edge has been moved by something else, and no linear coefficient describes it.", "Spins at the conduction edge: the band's two branches lie within 1 meV of each other. Near Γ they have no splitting that is linear in k, or one with a coefficient under 0.05 eV Å.", "The remaining notes are on the crystal's structure and ground state.", "The crystal's relaxation began in space group P2_1 with 28 atoms in the primitive cell, and ended within 0.03 Å of the higher symmetry of space group P2_12_12_1."]}, "run_times": {"this_property": ["r²SCAN+SOC single point with band energies (28 atoms, 24 k-points, with a search for the band edges over many further k-points): 2.2 min on 16 vCPUs (AMD EPYC)."]}}